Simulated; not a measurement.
{"property": "adsorption energy beyond DFT", "adsorbate": "HF", "adsorbate_name": "hydrogen fluoride", "adsorbate_formula": "HF", "surface": "α-quartz SiO₂(10-10) with 7.6 vicinal silanols per nm²", "series": ["Adsorption of the hydrides of C, N, O and F on α-quartz SiO₂(10-10) with 7.6 vicinal silanols per nm², changing the element", "Adsorption of the hydrogen halides on α-quartz SiO₂(10-10) with 7.6 vicinal silanols per nm², changing the halogen", "Adsorption of HF on hydroxylated SiO₂, changing its form and face"], "definition": "The energy of the slab with one adsorbate, less those of the relaxed clean slab and the free adsorbate, so that a negative one means binding. It has no zero-point, thermal or spin–orbit term.", "slab": "The slab was cut from the bulk crystal, with six planes of Si. Its lowest layers are held at the bulk's places, and their cut bonds are capped with OH. Its top was annealed with the learned potential PET-MAD-S 1.6, and r²SCAN+rVV10 then chose among several forms. Its cell has 30 Si, 70 O and 20 H, and one adsorbate on one side, which is 0.76 per nm².", "structures": "A value beyond DFT is from single points on r²SCAN+rVV10's lattice and structures, and not at its own minimum. The structure with the adsorbate is the lowest found in which it stays whole, from poses that learned potentials proposed. No atom of it is within bonding distance of the surface. It donates 1 hydrogen bond and accepts 1 hydrogen bond.", "methods": {"RPA": "Exact exchange and the RPA's correlation on PBEsol's orbitals, with PAW, cutoffs of 570 eV for the orbitals and 200 eV for the response, and the DFT code's own corrections for that cutoff and for the mesh. It takes the whole slab, without spin, in a cell 22 Å high, with the Γ point, and the free adsorbate in a box. rSE adds renormalised single excitations.", "CCSD(T)-corrected": "The slab's value in RPA+rSE, plus CCSD(T)'s less RPA+rSE's on the slab's atoms that lie round the adsorbate, which are cut alike from the clean slab. With H on their 13 cut bonds they make a cluster of 2 separate pieces, H16O11Si7 and H2O. CCSD(T) is MP2, extrapolated from triple- and quadruple-zeta sets with half of the counterpoise correction, plus its difference from MP2 in the smaller set, with frozen cores, frozen natural orbitals and a tolerance of 1 meV. The sets are correlation-consistent, with diffuse functions on F and O. The cluster's RPA is extrapolated like its MP2, and its functionals take the larger set.", "the functionals": "Plane-wave PAW DFT, with a dipole correction and Gaussian smearing of 0.01 eV, extrapolated to none. r²SCAN+rVV10 relaxed the slabs at a cutoff of 570 eV with the Γ point. rev-vdW-DF2, RPBE-D3, HSE06-D3 and ωB97M-V are self-consistent single points on those structures, at 510 eV (570 for ωB97M-V). D3 is the dftd3 library's, with zero damping for RPBE and Becke–Johnson damping for HSE06. The free adsorbate is in a box, at Γ. The DFT code's cutoffs are the middle of a smooth edge, and its single points have its search for lower electronic states. The slab's runs have no spin, and that with the adsorbate was tested for a magnetic state."}, "known_errors": {"beyond DFT": "This sort of face and adsorbate is unchecked against measurements. Against 14 measured energies of small molecules on hydroxylated silica, CCSD(T)-corrected erred by 0.43 eV (79%) on average, nearly all by binding too strongly, which missed our marks; r²SCAN+rVV10 erred by 0.51 eV (95%) in the same cases. All but one set a powder against the best site of one patch of glass, which is a hollow or a strained Si. In tests of convergence alone, a finer mesh or a higher response cutoff moved the RPA by 0.01 eV (1%) on average. A larger cluster moved the corrected value by 0.01 eV (1%). It also keeps the difference between RPA+rSE in plane waves and in Gaussians, which was 0.02 eV (2%) on average and 0.09 eV at most.", "the functionals": "Against 14 measured energies of small molecules on hydroxylated silica, r²SCAN+rVV10 failed our check. It missed them by 0.51 eV on average (95% of their mean), mostly binding too strongly, and changes between like cases by 0.30 eV (326%). The other methods' errors in the energies were 83% in rev-vdW-DF2, 78% in RPBE-D3, 101% in HSE06-D3 and 93% in ωB97M-V. All but one of those cases set a powder against the best site of a small patch of glass, which has deep hollows and strained Si. They leave out additions across a Si–O bond, by a rule made after the first results. On quartz, the one crystal, r²SCAN+rVV10's error was 5%. None of those adsorbates had F. In 76 adsorptions of molecules on silicon and, less often, its oxide and nitride, mostly weak ones, the mean differences from our values corrected to CCSD(T) were 8% (0.05 eV) for r²SCAN+rVV10, 10% for rev-vdW-DF2, 12% for ωB97M-V, 15% for RPBE-D3 and 17% for HSE06-D3. In 70 random cases, two searches that were at least as thorough as this one differed by over 0.05 eV in five (by up to 1.2 eV, or about 50%), and in a sixth only one of them found a minimum with the molecule whole. So a lower structure is missed in a few per cent or more. In 25 cases, 1.3 to 2 times the area moved the energy by 0.02 eV on average (1%), and 0.19 at most. In 27 cases on nine crystalline faces, a slab half as thick again moved it by 0.01 eV on average (1%) and 0.08 at most, but on rutile TiO₂(110) the thickness moved it by up to 0.3 eV (12%)."}, "adsorption_energy_eV": {"CCSD(T)-corrected": -0.55, "RPA+rSE": -0.59, "RPA": -0.46, "r²SCAN+rVV10": -0.66, "rev-vdW-DF2": -0.62, "RPBE-D3": -0.48, "HSE06-D3": -0.62, "ωB97M-V": -0.55}, "agreement": "All the methods agree on the sign.", "by_how_much_each_binds_more_than_that_CCSD(T)_value_percent": {"RPA+rSE": 7, "RPA": -16, "r²SCAN+rVV10": 20, "rev-vdW-DF2": 13, "RPBE-D3": -13, "HSE06-D3": 13, "ωB97M-V": 0}, "parts_of_RPA+rSE_eV": {"without_correlation": -0.02, "RPA_correlation": -0.44, "single_excitations": -0.13}, "the_cluster": {"adsorption_energy_on_it_alone_eV": {"r²SCAN+rVV10": -0.55, "ωB97M-V": -0.44, "Hartree–Fock": -0.14, "MP2": -0.43, "RPA": -0.36, "RPA+rSE": -0.47, "CCSD(T)": -0.42}, "the_slab's_CCSD(T)_value_with_r²SCAN+rVV10_in_place_of_RPA+rSE_eV": -0.54, "whole_counterpoise_correction_of_extrapolated_MP2_eV": 0.015, "largest_T1_diagnostic": 0.012, "structure": {"about": "In Å, with z along the outward normal. The cluster's last 13 H are its caps.", "adsorbate": ["F 0.00 0.00 0.00", "H -0.78 -0.26 -0.52"], "cluster": ["Si 0.08 -0.40 -5.07", "O 1.41 0.16 -4.34", "O -1.17 -0.52 -4.04", "O -0.50 2.61 -3.05", "O -3.16 -2.13 -3.24", "Si -2.09 2.89 -3.00", "Si -0.48 -4.17 -2.90", "Si 2.23 0.52 -2.99", "Si -4.73 -1.84 -3.01", "Si -1.75 -1.44 -2.85", "Si 0.96 3.28 -2.79", "O -0.72 -2.63 -2.50", "O 1.99 2.06 -2.57", "O -4.87 -0.29 -2.61", "O -2.74 1.93 -1.83", "O 1.80 -0.47 -1.78", "H -3.65 2.08 -1.55", "H 1.16 -0.19 -1.08", "O -1.90 -0.53 -1.50", "O 1.11 4.18 -1.46", "O 2.82 -2.87 -1.47", "H -2.30 0.36 -1.61", "H 0.66 5.05 -1.44", "H 2.43 -1.97 -1.48", "H -0.31 0.53 -6.15", "H 0.37 -1.75 -5.61", "H -2.72 2.57 -4.30", "H -2.27 4.32 -2.64", "H -1.17 -4.50 -4.18", "H 0.99 -4.37 -3.01", "H -0.97 -5.07 -1.82", "H 3.68 0.35 -3.24", "H -5.48 -2.13 -4.26", "H -5.21 -2.71 -1.90", "H 1.37 4.09 -3.96", "H -5.47 0.45 -2.74", "H 2.69 -3.40 -2.26"]}}, "run_times": ["r²SCAN+rVV10 and ωB97M-V on capped clusters or the free adsorbate, in a quadruple-zeta basis, in the DFT code (39 atoms): 12 s on one H100.", "r²SCAN+rVV10 and ωB97M-V on capped clusters or the free adsorbate, in a quadruple-zeta basis, in the DFT code (2 atoms): 3 s on 16 vCPUs (AMD EPYC).", "MP2 on capped clusters or the adsorbate, in triple- and quadruple-zeta bases, in the DFT code (39 atoms): 109 s on one H100.", "MP2 on capped clusters or the adsorbate, in triple- and quadruple-zeta bases, in the DFT code (2 atoms): 3 s on 16 vCPUs (AMD EPYC).", "the RPA on PBEsol's orbitals, for capped clusters or the adsorbate, in triple- and quadruple-zeta bases, in the DFT code (39 atoms): 118 s on one H100.", "the RPA on PBEsol's orbitals, for capped clusters or the adsorbate, in triple- and quadruple-zeta bases, in the DFT code (2 atoms): 4 s on 16 vCPUs (AMD EPYC).", "CCSD(T) on capped clusters or the free adsorbate, in a triple-zeta basis, in the DFT code (39 atoms): 35 s on one H100.", "CCSD(T) on capped clusters or the free adsorbate, in a triple-zeta basis, in the DFT code (2 atoms): 2 s on 16 vCPUs (AMD EPYC).", "the RPA on PBEsol's orbitals, in the DFT code, 3 runs (2 to 122 atoms): 12 to 53 s each on one H100."]}